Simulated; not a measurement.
{"formula": "Cu2ZnSnS4", "space_group": "Pmn2_1", "property": "point defect", "of": {"defect": "interstitial H"}, "method": {"name": "HSE06 supercell at one k-point, with the atoms held where r²SCAN left them after a search in PBEsol, and corrected for its size", "program": "VASP 6.6.1, with our DFT code for the band gap and the permittivities, and pydefect 0.10.1 for the correction", "known_error": "Hydrogen's levels were 0.09 eV from measured ones on average in eight semiconductors."}, "notes": ["VASP then ran HSE06 on three of the defect's structures and on the perfect cell, with the atoms held. Those are the states that were stable in r²SCAN or might become so, and the hybrid hasn't tested any other charge. The valence-band top is the perfect cell's highest level, moved by r²SCAN's step from its k-point to the true top, and the gap of 1.2 eV is HSE06's by our DFT code. These values leave out spin–orbit coupling, which hardly changes the ground state's gap.", "Only its likeliest places were calculated, so a lower one may have been missed. Only the nearest neighbours are listed, so longer bonds may be left out.", "The remaining notes are on the crystal's structure and ground state.", "A real form can lie above another if it is made at high pressure or temperature. DFT can also misrank two forms, as r²SCAN puts rutile above anatase, and hcp Co above bcc.", "r²SCAN puts Cu's and Ag's filled d levels too high, so such a compound's gap is typically 0.6 to 1.1 eV too narrow, and can close."], "caution": "Some of these results are doubtful; see the notes after them.", "structure": {"cell": {"a": 7.607, "b": 6.615, "c": 6.304}, "sites": [["Cu", "4b", 0.2508, 0.1683, 0], ["Zn", "2a", 0, 0.3341, 0.4953], ["Sn", "2a", 0, 0.664, 0.9957], ["S", "2a", 0, 0.3177, 0.867], ["S", "2a", 0, 0.671, 0.383], ["S", "4b", 0.2432, 0.1554, 0.3628]], "relaxed_in": "r²SCAN", "starting_structure": "a calculated one from the Materials Project"}, "values": {"host_band_gap_eV": 1.22, "stable_charges": null, "transition_levels": [{"charges": "+1/-1", "above_valence_band_eV": null, "below_conduction_band_eV": null}]}, "ground_state": {"method": "r²SCAN", "program": "our DFT code", "energy_above_hull_meV_per_atom": 10, "magnetic_order": "none"}, "notes_on_the_results": {"notes": ["Charges from +1 to −1 were calculated, in a supercell of 64 atoms whose images lie 11.9 Å apart. There, at one mean-value k-point, away from Γ, VASP relaxed twelve defect structures with PBEsol, and then, with r²SCAN, the best at each charge that the defect held. A relaxation stops, often at its first step in the second functional, once it is predicted to gain under 4 meV more in the first or 8 meV in the second, and that gain is counted. One that runs out of steps may have up to 50 meV left. The size correction (after Kumagai and Oba) uses a static permittivity of 9.9 to 11.2 by axis, from our DFT code's perturbation theory with r²SCAN. That functional gives this crystal a direct gap of only 0.39 eV, so the permittivity is a rough one, from a coarse k-mesh that avoids the points of high symmetry.", "As the Fermi level rises through the gap, the defect's charge seems to go from +1 to −1. (+1/−1) isn't settled: at a charge of 0, the search for a trapped electron found only one that has at most a quarter of its orbital on any one atom, and whose depth this method can't give. Whatever that state's energy, the charges +1 and −1 cross 0.99 eV above the valence-band top and 0.23 eV below the conduction-band bottom, so the donor level is at least that deep. The charge of −1 may not be stable at all, since the state at a charge of 0 may lie lower.", "Counting from the valence-band top, the study from r²SCAN's energies, in the same gap, has (+1/−1) at 0.99 eV.", "At a charge of +1, it has 1 S at 1.39 Å. At a charge of −1, it has 1 Sn at 1.78 Å.", "These further numbers aren't settled. By HSE06's own states, at +1, 0 and −1, (+1/0) lies 0.09 eV inside the conduction band.", "The remaining notes are on the crystal's structure and ground state.", "Another structure of this formula, a measured one (COD 4328658) in space group I-4, lies 8 meV per atom below the crystal."]}, "run_times": {"this_property": ["Our DFT code, r²SCAN single point (16 atoms, 36 k-points): 27 s on 4 vCPUs (Intel Xeon).", "Our DFT code, HSE06 single point (16 atoms, 54 k-points): 2.9 min on 16 vCPUs (AMD EPYC).", "Our DFT code, r²SCAN single point with band energies (16 atoms, 64 k-points, bands at 4 k-points): 48 s on 4 vCPUs (Intel Xeon).", "Our DFT code, r²SCAN DFPT permittivity and Born charges with their ground state (16 atoms, 36 k-points): 5.3 min on 16 vCPUs (AMD EPYC).", "Our DFT code, r²SCAN DFPT Γ-point phonons with their ground state (16 atoms, 36 k-points): 75 min on 16 vCPUs (AMD EPYC).", "pydefect, finite-size charge corrections, 19 runs: 2 to 3 s each on 4 vCPUs, summing to 47 s.", "Its runs, timed or not, include those on the perfect crystal, and the semilocal search for the defect's structures."]}}